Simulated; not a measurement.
{"formula": "Y3AgIn2", "space_group": "P-3m1", "property": "relaxed structure and formation energy", "method": {"name": "r²SCAN", "program": "dft", "known_error": "On alloys and other crystals with few anions or none in our tests, it missed measured formation enthalpies by 0.05 eV per atom and volumes by 1.5% on average. Its competing phases and elements may have used any of our builds. Put on one zero, their energies agreed within 0.13 meV per atom in nine of ten, but about one magnetic run in fifty ended in another state."}, "notes": ["A learned potential took the relaxation's first steps, and DFT finished it. No distortion of lower symmetry was looked for, except any that an order of spins or orbitals brings, so the crystal may be unstable against one.", "The hull is built from a list of measured and predicted phases of these elements, in the same method. Most of those were relaxed by a learned potential and then loosely by DFT, which in a few left the potential's cell as it was.", "In our tests the cohesive energies of 22 transition metals missed by 0.4 eV per atom on average, and a compound carries its elements' errors in proportion.", "The states at the Fermi level are averaged over about 0.1 eV.", "A label such as Y1 counts that element's sites, in the structure's order.", "The formation energy is relative to hcp Y (ferromagnetic in r²SCAN, unlike the real metal; the moments lower that metal by about 40 meV per Y atom), fcc Ag and tetragonal In."], "values": {"formation_energy_eV_per_atom": -0.526, "energy_above_hull_meV_per_atom": 13, "cohesive_energy_eV_per_atom": 3.86, "band_gap_eV": 0.0, "states_at_fermi_level_per_eV_per_atom": 0.62, "unenhanced_sommerfeld_coefficient_mJ_per_K2_per_mol_of_atoms": 1.47, "density_g_per_cm3": 6.48, "volume_Å3_per_atom": 25.81, "magnetic_order": "none", "dimensions_of_bonding": 3, "is_polar": false, "nearest_neighbours_Å": {"Y–Ag": 3.12, "Y–In": 3.17}, "neighbours": {"Y1": "5 In (1 at 3.18, 3 at 3.22 and 1 at 3.28 Å), 3 Ag at 3.19 Å and 6 Y (3 at 3.70 and 3 at 3.73 Å)", "Y2": "4 In (1 at 3.17 and 3 at 3.22 Å), 4 Ag (3 at 3.25 and 1 at 3.28 Å) and 6 Y (3 at 3.70 and 3 at 3.71 Å)", "Y3": "1 Ag at 3.12 Å, 7 In (3 at 3.23, 3 at 3.24 and 1 at 3.34 Å) and 6 Y (3 at 3.73 and 3 at 3.77 Å)", "Ag": "8 Y at 3.12 to 3.28 Å and 6 In (3 at 3.65 and 3 at 3.76 Å)", "In1": "8 Y (2 at 3.18 and 6 at 3.22 Å) and 6 Ag at 3.76 Å", "In2": "8 Y (6 at 3.24 and 2 at 3.28 Å)", "In3": "8 Y at 3.17 to 3.34 Å and 3 Ag at 3.65 Å"}, "shortest_distances_of_other_pairs_Å": {"In–In": 3.76}, "lowest_mixture_of_other_formulas": [{"formula": "Y3In2", "space_group": "I4/mcm", "share_of_atoms": 0.417, "formation_energy_eV_per_atom": -0.592, "structure_is_by_analogy": true}, {"formula": "Y2AgIn", "space_group": "Fm-3m", "share_of_atoms": 0.333, "formation_energy_eV_per_atom": -0.495, "structure_is_by_analogy": true}, {"formula": "YAgIn", "space_group": "P-62m", "share_of_atoms": 0.25, "formation_energy_eV_per_atom": -0.513, "structure_is_by_analogy": true}], "energy_above_that_mixture_meV_per_atom": 13}, "structure": {"cell": {"a": 5.263, "c": 12.913}, "sites": [["Y", "2c", 0, 0, 0.2462], ["Y", "2d", "1/3", "2/3", 0.0823], ["Y", "2d", "1/3", "2/3", 0.5867], ["Ag", "2d", "1/3", "2/3", 0.8287], ["In", "1a", 0, 0, 0], ["In", "1b", 0, 0, 0.5], ["In", "2d", "1/3", "2/3", 0.3279]], "relaxed_in": "r²SCAN", "before_relaxation": {"source": "a calculated one from the Alexandria database", "space_group": "P-3m1", "cell": {"a": 5.275, "c": 12.96}, "sites": [["Y", "2c", 0, 0, 0.2469], ["Y", "2d", "1/3", "2/3", 0.0831], ["Y", "2d", "1/3", "2/3", 0.587], ["Ag", "2d", "1/3", "2/3", 0.8311], ["In", "1a", 0, 0, 0], ["In", "1b", 0, 0, 0.5], ["In", "2d", "1/3", "2/3", 0.3288]]}}, "notes_on_the_results": {"notes": ["Another structure of this formula, one from Alexandria in space group P4/mmm, lies 4 meV per atom above the crystal, which counts as a tie, and has nearly the same volume.", "No lower state came from starting with parallel or opposed spins."]}, "run_times": {"relaxation_and_ground_state": ["The learned potential PET-MAD, first guess at the structure, which DFT may not use (12 atoms): 11 s on 4 vCPUs (Intel Xeon).", "r²SCAN single point, 11 runs (12 atoms): from 12 s (144 k-points, light settings) to 49 s (144 k-points, spin-polarised, light settings) on 4 vCPUs (Intel Xeon), summing to 5.9 min.", "r²SCAN single point (12 atoms, 400 k-points): 5 s on 16 vCPUs (AMD EPYC).", "r²SCAN relaxation (12 atoms, 144 k-points, 4 steps): 6 s on 16 vCPUs (AMD EPYC).", "r²SCAN single point with band energies (12 atoms, 144 k-points, bands at 122 k-points): 18 s on 16 vCPUs (Intel Xeon).", "Together these used 32 vCPU-minutes."]}}